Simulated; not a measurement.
{"formula": "Ca2Au3", "space_group": "Immm", "property": "optical response and colour of a metal", "method": {"name": "r²SCAN", "program": "dft", "known_error": "In our tests on 21 metals, its reflectance near 633 nm missed the measured one by 4 percentage points in the median, but by 19 to 28 in copper, TiN and AuAl₂, and in an earlier test by 38 in VN."}, "notes": ["The spectrum is that of independent particles, without local fields or spin–orbit coupling. The free electrons' damping isn't calculated, but taken as 0.1 eV. The transitions between bands are smeared by 0.1 eV, and their lifetimes, which would smooth peaks and dips, are left out.", "A reflectance is a flat surface's at normal incidence, and the colour is that of its mirror reflection in daylight. They and ε are means over polarisations. The film is free-standing and has that mean ε, and the sunlight is AM1.5G. The sphere is far smaller than the wavelength, and a value for a range is a mean over photon energy.", "r²SCAN puts the filled d bands of Au too high, so any transitions from them begin too low, in a true metal by some tenths of an eV.", "The lowest plasmon is taken as the first energy at which ε₁ rises through zero with an ε₂ under 2, or under 5 if that zero is sharp. The strongest peak of energy loss can lie far higher. Over 8 eV ε₁ often grazes zero, so the plasmon can be many eV wide, and another zero could have counted. Its energy hasn't been tested against measurement."], "structure": {"cell": {"a": 4.223, "b": 6.626, "c": 8.258}, "sites": [["Ca", "4i", 0, 0, 0.2842], ["Au", "2b", 0, 0.5, 0.5], ["Au", "4g", 0, 0.2905, 0]], "relaxed_in": "r²SCAN", "starting_structure": "a calculated one from the Alexandria database"}, "values": {"unscreened_plasma_energy_of_free_electrons_eV": 5.18, "least_unscreened_plasma_energy_over_polarisations_eV": 4.59, "polarisation_of_plasmon_and_onset": "along b", "lowest_plasmon_eV": 8.18, "interband_onset_eV": null, "reflectance_percent": {"450 nm": 46, "550 nm": 57, "633 nm": 64, "650 nm": 63}, "permittivity_at_633_nm": {"ε1": -11, "ε2": 12}, "interband_ε2": {"0.5 eV": 65, "0.75 eV": 34, "1 eV": 17, "1.25 eV": 11, "1.5 eV": 13, "2 eV": 10, "3 eV": 5.7, "5 eV": 5.2}, "plasmonic_quality_−ε1/ε2_at_633_nm": 0.94, "colour_CIELAB": {"L*": 80, "a*": 2, "b*": 10, "C*": 11}, "sunlight_absorbed_by_an_opaque_piece_percent": 36, "daylight_through_a_10_nm_film_percent": 46, "width_of_hyperbolic_range_eV": 0.0, "absorption_of_a_small_sphere_in_water_um2_per_um3": {"400 to 700 nm": 30, "700 to 1350 nm": 9.0}, "mean_interband_ε2_from_800_to_2500_nm": 25}, "ground_state": {"method": "r²SCAN", "program": "dft", "energy_above_hull_meV_per_atom": 12, "magnetic_order": "none"}, "notes_on_the_results": {"notes": ["The free electrons' plasma energy is 5.18 eV (4.8 along a, 6.0 along b and 4.6 along c). The plasmon is given for light polarised along b, where the crystal conducts best. With the transitions between bands, the lowest plasmon lies at 8.18 eV, where that polarisation's ε₁ rises through zero and ε₂, with the free electrons' part, is 1.5.", "Up to 8 eV, the mean ε₂ of the transitions between bands has local peaks of 16 at 1.7 eV and 6.0 at 4.6 eV. For light polarised along b, the ε₂ of the transitions between bands is already over 1 at 0.3 eV, the lowest energy that is looked at, so no onset is given. A clear window, in which it stays under 1 just above the plasmon, is looked for only where the plasmon lies under 5 eV.", "At 633 nm, by axis, ε is −13 + 17i along a, −18 + 12i along b and −2.0 + 6.4i along c. Depending on the polarisation, it reflects 69% along a, 79% along b and 43% along c, a contrast of 36 points.", "Between 0.5 and 5 eV, a small sphere of it in water absorbs with its most prominent peak at 3.31 eV, where its cross-section for each volume is 64 μm² per μm³ and ε is −2.8 + 4.4i for the polarisation that absorbs most. The sphere's plasmon needs ε₁ near −3.5 and a small ε₂.", "From 2.22 eV to 6.21 eV, ε₁ is negative for one polarisation and positive for another. But to count as hyperbolic it has to be larger in size than ε₂ in both, and no such range is 0.05 eV wide. Within that stretch it comes nearest at 2.76 eV, where ε is −4.9 + 7.9i along a, −4.3 + 4.2i along b and 2.4 + 5.2i along c."]}, "run_times": {"this_property": ["r²SCAN single point with independent-particle optics (5 atoms, 600 k-points, 43 empty bands): 12 min on 4 vCPUs (AMD EPYC)."]}}